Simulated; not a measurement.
{"formula": "K3PuV2O8", "space_group": "C2/m", "property": "orbital make-up of the electronic states", "method": {"name": "r²SCAN+U (U = 1 eV on Pu and 1 eV on V), with Löwdin's projections of the states", "program": "dft", "known_error": "We haven't tested it with a U on an f shell, and without a U another choice of orbitals often changes a share by 10 to 60% of itself, and typically moves a centre by 0.1 eV, or by 0.3 for an early metal's d and 0.7 for a metal's p."}, "notes": ["The DFT code projects the states on free atoms' orbitals, made orthogonal by Löwdin's method, and our own script averages over energy, so counts and shares are approximate.", "A shell's centre is the mean energy of the middle 80% of its filled states, over all its element's atoms, and its marks are the means around their 10% and 90% points. Its count includes its share of the bonds, so a formally empty shell has one too.", "What a shell has below the lowest energy that is counted, as in the 2s bands of N, O and F, is left out, so its count can be short.", "Energies are from the valence-band top, and states are counted down to −12 eV, or −17 for K 3p. A shell may have gaps between its marks, so its centre is a mean and needn't be a level. Weight in a distant band can pull a mark far out, and the centre too.", "The U lowers the filled states of the shell that it acts on and raises the empty ones, so these figures depend on its size.", "In reality the 5f states of Pu are much changed by spin–orbit coupling and by correlation, which are left out, so their figures are only a rough guide.", "The shares of the highest filled and the lowest empty state are means over any states that are degenerate with them. Those within 0.3 eV can differ, since a flatter band nearby can outweigh that state.", "The rest of the states lies in shells that aren't named, such as most elements' outer s, or in no orbital, as between the atoms. Most metals' empty p shells aren't projected on, so their neighbours' counts and shares take in part of that weight.", "The d shell of Pu is wide enough to take in part of the neighbours' states, so its weight in the filled states can be too high.", "The remaining notes are on the crystal's structure and ground state.", "With spin–orbit coupling a gap in r²SCAN+U is usually too narrow, so it needn't be nearer the real one than the gap without.", "r²SCAN+U can choose the wrong magnetic order, or give one to a crystal that really has none."], "caution": "The crystal's structure or ground state is in some doubt; see the notes after the results.", "structure": {"cell": {"a": 9.871, "b": 5.99, "c": 7.961, "beta": 90.65}, "sites": [["K", "2a", 0, 0, 0], ["K", "4i", 0.3099, 0, 0.2294], ["Pu", "2c", 0, 0, 0.5], ["V", "4i", 0.3473, 0, 0.7217], ["O", "4i", 0.2316, 0, 0.5593], ["O", "4i", 0.2617, 0, 0.9011], ["O", "8j", 0.0506, 0.2632, 0.2874]], "relaxed_in": "r²SCAN+U (U = 1 eV on Pu and 1 eV on V)", "starting_structure": "a calculated one from the Alexandria database"}, "values": {"filled_shells": {"K 3p": {"electrons_per_atom": 6.0, "centre_eV": -13.89, "lower_mark_eV": -14.0, "upper_mark_eV": -13.7}, "Pu 6d": {"electrons_per_atom": 1.1, "centre_eV": -4.94, "lower_mark_eV": -5.7, "upper_mark_eV": -3.4}, "Pu 5f": {"electrons_per_atom": 5.2, "centre_eV": -0.64, "lower_mark_eV": -2.9, "upper_mark_eV": 0.0}, "V 3d": {"electrons_per_atom": 2.9, "centre_eV": -5.22, "lower_mark_eV": -5.7, "upper_mark_eV": -4.5}, "O 2p": {"electrons_per_atom": 4.8, "centre_eV": -4.18, "lower_mark_eV": -5.5, "upper_mark_eV": -2.9}}, "shares_within_0.3_eV_of_the_valence_band_top_percent": {"Pu 5f": 94, "O 2p": 4, "V 3d": 2, "the rest": 1}, "shares_within_0.3_eV_of_the_conduction_band_bottom_percent": {"V 3d": 53, "Pu 5f": 21, "O 2p": 14, "Pu 6d": 8, "the rest": 4}, "shares_of_the_highest_filled_state_percent": {"Pu 5f": 93, "O 2p": 5, "V 3d": 1, "the rest": 1}, "shares_of_the_lowest_empty_state_percent": {"V 3d": 63, "Pu 6d": 21, "O 2p": 12, "the rest": 4}, "other_spins_edge_below_the_valence_band_top_eV": 2.6, "other_spins_edge_above_the_conduction_band_bottom_eV": 0.21, "top_and_bottom_have_opposite_spins": false}, "ground_state": {"method": "r²SCAN+U", "program": "dft", "energy_above_hull_meV_per_atom": 8, "magnetic_order": "ferromagnetic", "kind_of_order_is_decided_in_this_method": false}, "notes_on_the_results": {"notes": ["The highest energy at which K 3p holds most of the states is −13.68 eV, and the next band begins 7.70 eV above that.", "The remaining notes are on the crystal's structure and ground state.", "The crystal's relaxation moved far from the starting structure.", "The crystal's relaxation began in space group P-3m1 with 14 atoms in the primitive cell, and didn't keep that symmetry.", "The ground state's moments on plutonium are the spins alone, without the orbital moments that spin–orbit coupling brings. The real moments on plutonium, and their order, may be quite different, or they may vanish.", "The magnetic order is undecided, since the lowest states are too close to rank with confidence.", "The electrons with a U may settle in several states, and this is the lowest that a search found in this cell. An order of f orbitals can distort a crystal far more here than it really does."]}, "run_times": {"this_property": ["r²SCAN+U single point with density of states (14 atoms, 100 k-points, 847-point k-mesh for the density of states, spin-polarised): 2.3 min on 16 vCPUs (Intel Xeon)."]}}